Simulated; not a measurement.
{"formula": "Y6AlTe2", "space_group": "P-62m", "property": "orbital make-up of the electronic states", "method": {"name": "r²SCAN+rVV10, with Löwdin's projections of the states", "program": "our DFT code", "known_error": "In our tests on 61 crystals, our DFT code and VASP agreed within 0.05 eV on a centre and 1 point on a share nine times in ten, but another choice of orbitals often changes a share by 10 to 60% of itself, and typically moves a centre by 0.1 eV, or by 0.3 for an early metal's d and 0.7 for a metal's p."}, "notes": ["Our DFT code projects the states on free atoms' orbitals, made orthogonal by Löwdin's method, and our own script averages over energy, so counts and shares are approximate.", "A shell's centre is the mean energy of the middle 80% of its filled states, over all its element's atoms, and its marks are the means around their 10% and 90% points. Its count includes its share of the bonds, so a formally empty shell has one too.", "Energies are from the Fermi level, and states are counted down to −17 eV. A shell may have gaps between its marks, so its centre is a mean and needn't be a level. Weight in a distant band can pull a mark far out, and the centre too.", "Densities of states are of both spins, and are converged to about 5%, except beside narrow peaks and in dips. Those at the Fermi level are averaged over about 0.1 eV, so beside a steep edge they take in its tail.", "The rest of the states lies in shells that aren't named, such as most elements' outer s, or in no orbital, as between the atoms. Most metals' empty p shells aren't projected on, so their neighbours' counts and shares take in part of that weight.", "The d shell of Y is wide enough to take in part of the neighbours' states, so its weight in the filled states and at the Fermi level can be too high.", "These states are calculated without spin–orbit coupling, which would split Te 5p."], "caution": "The crystal's structure or ground state is in some doubt; see the notes after the results.", "values": {"filled_shells": {"Y 4d": {"electrons_per_atom": 2.2, "centre_eV": -1.59, "lower_mark_eV": -5.4, "upper_mark_eV": -0.2}, "Al 3p": {"electrons_per_atom": 2.5, "centre_eV": -1.59, "lower_mark_eV": -2.6, "upper_mark_eV": -0.5}, "Te 5s": {"electrons_per_atom": 1.6, "centre_eV": -12.71, "lower_mark_eV": -12.9, "upper_mark_eV": -12.3}, "Te 5p": {"electrons_per_atom": 4.4, "centre_eV": -4.54, "lower_mark_eV": -5.4, "upper_mark_eV": -3.2}}, "states_at_the_fermi_level_per_eV_per_atom": 0.73, "mean_states_per_eV_per_atom_in_ranges_from_the_fermi_level": {"−1.5 to 0 eV": 0.79, "−0.3 to 0 eV": 0.79, "0 to 0.3 eV": 0.88, "0 to 1.5 eV": 0.83}, "shares_at_the_fermi_level_percent": {"Y 4d": 86, "Al 3p": 2, "Te 5p": 1, "the rest": 9}, "states_at_the_fermi_level_per_eV_per_atom_of_its_element": {"Y 4d": 0.95, "Al 3p": 0.16, "Te 5s": 0.012, "Te 5p": 0.045}}, "structure": {"cell": {"a": 8.224, "c": 4.265}, "sites": [["Y", "3f", 0.4027, 0, 0], ["Y", "3g", 0.7528, 0, 0.5], ["Al", "1a", 0, 0, 0], ["Te", "2d", "1/3", "2/3", 0.5]], "relaxed_in": "r²SCAN+rVV10", "starting_structure": "a calculated one from the Alexandria database"}, "ground_state": {"method": "r²SCAN+rVV10", "program": "our DFT code", "energy_above_hull_meV_per_atom": 37, "magnetic_order": "ferromagnetic", "kind_of_order_is_decided_in_this_method": false}, "notes_on_the_results": {"notes": ["Within 1.5 eV of the Fermi level the density of states, per eV and atom and averaged over about 0.1 eV, is highest (1.50) at −0.50 eV. It stays above half of that from −0.72 to −0.12 eV. Within 1.5 eV of the Fermi level it is lowest (0.30) at −1.20 eV.", "The remaining notes are on the crystal's structure and ground state.", "Another structure of this formula, one built by analogy with a form of Lu₆CuTe₂, in space group Pnma, lies 37 meV per atom below the crystal.", "The magnetic order is undecided, since the lowest states are too close to rank with confidence. DFT often gives a metal weak moments that the real one lacks, so this one's may not be real."]}, "run_times": {"this_property": ["Our DFT code, r²SCAN+rVV10 single point with density of states (9 atoms, 200 k-points, 1,296-point k-mesh for the density of states, spin-polarised): 76 s on 16 vCPUs (Intel Xeon)."]}}